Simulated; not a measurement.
{"series": "Core levels after adsorption of the hydrides of Si, P, S and Cl on bare In₀.₅Ga₀.₅As(110)", "what_changes": "the element", "about": "These values are gathered from the members' own records, and the series may have further members that aren't given here. A pair of members is compared in the methods that have both. The methods disagree on it if two put it in opposite orders, each by more than any stated margin, and it's otherwise too close to tell if one is within that margin. Signs are counted likewise. A percentage is null where the mean size is within the margin. Agreement between methods doesn't show that they're right.", "quantities": [{"quantity": "shift of the named atom's line from the free molecule's, in eV", "methods_and_checks": ["Plane-wave PAW DFT in VASP 6.6.1, as the difference of total energies with and without a core hole, corrected on a surface for the hole's periodic images. Each functional takes the same structure, which r²SCAN+rVV10 in our DFT code relaxed, mostly from a learned potential's proposal. Each element's binding energies are tied to one measured line, so the functionals' agreement on their size shows little, and it's their changes between members that test them. The runs have a frozen core, and on our test molecules r²SCAN's 2p shifts of Al, Si, P and S were on average 6 to 7% larger than all-electron PySCF's, by up to 0.6 eV, and some metals' were off by as large a share or more. A small shift whose initial- and final-state parts nearly cancel can be off by a larger one. A member with unlike atoms of an element gives the sort that its note names. Unless the quantity names an element, that atom can be of another element from one member to the next, as the one that binds comes first. Outside metals each face has its own zero, its vacuum level, so a change of binding energy between faces includes that of their potentials, and spectra wouldn't show it as it stands. Members can differ in their site and coverage, and their own records have the known errors."], "members": [{"member": "PH3", "note": "2p3/2 of P in PH3, bonded to 3 H, and to Ga of the surface; counted from free PH3's P bonded to 3 H; its sort is unchecked against measurements", "r²SCAN": -0.8, "HSE06": -0.78, "PBEsol": -0.96}, {"member": "H2S", "note": "2p3/2 of S in H2S, bonded to 2 H, and to Ga of the surface; counted from free H2S's S bonded to 2 H; its sort is unchecked against measurements", "r²SCAN": -1.82, "HSE06": -1.75, "PBEsol": -1.92}], "agreement": {"margin": 0.1, "all methods": {"on_each_member's_sign": {"agree": 2, "disagree": 0}, "on_each_pair's_order": {"agree": 1, "disagree": 0}}, "HSE06 against r²SCAN": {"on_each_member's_sign": {"agree": 2, "disagree": 0}, "on_each_pair's_order": {"agree": 1, "disagree": 0}, "mean_difference": 0.045, "mean_absolute_difference_as_percent_of_the_mean_size": 3.4, "mean_absolute_difference_in_changes_between_members_as_percent_of_their_mean_size": 4.9}, "PBEsol against r²SCAN": {"on_each_member's_sign": {"agree": 2, "disagree": 0}, "on_each_pair's_order": {"agree": 1, "disagree": 0}, "mean_difference": -0.13, "mean_absolute_difference_as_percent_of_the_mean_size": 9.9, "mean_absolute_difference_in_changes_between_members_as_percent_of_their_mean_size": 5.9}}}, {"quantity": "shift from the substrate's own line, of a surface atom that the species has changed, in eV", "methods_and_checks": ["Plane-wave PAW DFT in VASP 6.6.1, as the difference of total energies with and without a core hole, corrected on a surface for the hole's periodic images. Each functional takes the same structure, which r²SCAN+rVV10 in our DFT code relaxed, mostly from a learned potential's proposal. Each element's binding energies are tied to one measured line, so the functionals' agreement on their size shows little, and it's their changes between members that test them. The runs have a frozen core, and on our test molecules r²SCAN's 2p shifts of Al, Si, P and S were on average 6 to 7% larger than all-electron PySCF's, by up to 0.6 eV, and some metals' were off by as large a share or more. A small shift whose initial- and final-state parts nearly cancel can be off by a larger one. A member with unlike atoms of an element gives the sort that its note names. Unless the quantity names an element, that atom can be of another element from one member to the next, as the one that binds comes first. Outside metals each face has its own zero, its vacuum level, so a change of binding energy between faces includes that of their potentials, and spectra wouldn't show it as it stands. Members can differ in their site and coverage, and their own records have the known errors."], "members": [{"member": "PH3", "note": "2p3/2 of surface Ga bonded to 3 As, and to P of the species; its sort is unchecked against measurements", "r²SCAN": 0.07, "HSE06": 0.07, "PBEsol": 0.08}, {"member": "H2S", "note": "2p3/2 of surface Ga bonded to 3 As, and to S of the species; its sort is unchecked against measurements", "r²SCAN": 0.08, "HSE06": 0.1, "PBEsol": 0.09}], "agreement": {"margin": 0.1, "all methods": {"on_each_member's_sign": {"agree": 0, "disagree": 0, "too_close_to_tell": 2}, "on_each_pair's_order": {"agree": 0, "disagree": 0, "too_close_to_tell": 1}}, "HSE06 against r²SCAN": {"on_each_member's_sign": {"agree": 0, "disagree": 0, "too_close_to_tell": 2}, "on_each_pair's_order": {"agree": 0, "disagree": 0, "too_close_to_tell": 1}, "mean_difference": 0.01, "mean_absolute_difference_as_percent_of_the_mean_size": null, "mean_absolute_difference_in_changes_between_members_as_percent_of_their_mean_size": null}, "PBEsol against r²SCAN": {"on_each_member's_sign": {"agree": 0, "disagree": 0, "too_close_to_tell": 2}, "on_each_pair's_order": {"agree": 0, "disagree": 0, "too_close_to_tell": 1}, "mean_difference": 0.01, "mean_absolute_difference_as_percent_of_the_mean_size": null, "mean_absolute_difference_in_changes_between_members_as_percent_of_their_mean_size": null}}}]}